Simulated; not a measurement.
{"formula": "Li4FePtO6", "space_group": "C2", "property": "a calculation that gave no result", "of": {"calculation": "a Mössbauer calculation", "settings": {"element": "Fe"}}, "method": {"name": "a Mössbauer calculation, for the crystal as relaxed in r²SCAN+U (U = 2.5 eV on Fe)", "program": "dft"}, "notes": ["The remaining notes are on the crystal's structure and ground state.", "r²SCAN+U can choose the wrong magnetic order, or give one to a crystal that really has none."], "caution": "The crystal's structure or ground state is in some doubt; see the notes after the results.", "structure": {"cell": {"a": 5.093, "b": 8.829, "c": 5.061, "beta": 109.78}, "sites": [["Li", "2a", 0, 0, 0], ["Li", "2a", 0, 0.322, 0], ["Li", "2a", 0, 0.6632, 0], ["Li", "2b", 0, 0.1615, 0.5], ["Fe", "2b", 0, 0.4931, 0.5], ["Pt", "2b", 0, 0.8274, 0.5], ["O", "4c", 0.2299, 0.6606, 0.7349], ["O", "4c", 0.2453, 0.487, 0.2698], ["O", "4c", 0.2478, 0.8356, 0.2646]], "relaxed_in": "r²SCAN+U (U = 2.5 eV on Fe)", "starting_structure": "a calculated one from the Open Quantum Materials Database"}, "ground_state": {"method": "r²SCAN+U", "program": "dft", "energy_above_hull_meV_per_atom": 5, "magnetic_order": "ferromagnetic"}, "notes_on_the_results": {"notes": ["The electrons settled in another state when they were calculated again.", "The remaining notes are on the crystal's structure and ground state.", "The ground state's Fermi level lies about 0.3 eV below a gap of about 1.8 eV, with 1 hole between them for every 12 atoms.", "The crystal comes out as a metal with its U, which suits insulators: a U favours moments, and an order of charges or orbitals that would open a gap can be missed."]}, "run_times": {"this_calculation": ["r²SCAN single point (12 atoms, 100 k-points, spin-polarised): 64 s on 4 vCPUs (Intel Xeon).", "r²SCAN single point, 2 runs (12 atoms, spin-polarised): 13 s (360 k-points) and 32 s (864 k-points) on 16 vCPUs.", "r²SCAN single point with electric field gradients, 5 runs (12 atoms, spin-polarised): from 85 s (864 k-points) to 11 min (2,028 k-points) on 16 vCPUs, summing to 19 min.", "Together these used 5.4 vCPU-hours."]}}